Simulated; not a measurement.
{"formula": "Mn3RuN", "space_group": "Pmmm", "property": "orbital make-up of the electronic states", "method": {"name": "r²SCAN, with Löwdin's projections of the states", "program": "our DFT code", "known_error": "In our tests on 61 crystals, our DFT code and VASP agreed within 0.05 eV on a centre and 1 point on a share nine times in ten, but another choice of orbitals often changes a share by 10 to 60% of itself, and typically moves a centre by 0.1 eV, or by 0.3 for an early metal's d and 0.7 for a metal's p."}, "notes": ["Our DFT code projects the states on free atoms' orbitals, made orthogonal by Löwdin's method, and our own script averages over energy, so counts and shares are approximate.", "A shell's centre is the mean energy of the middle 80% of its filled states, over all its element's atoms, and its marks are the means around their 10% and 90% points. Its count includes its share of the bonds, so a formally empty shell has one too.", "What a shell has below the lowest energy that is counted, as in the 2s bands of N, O and F, is left out, so its count can be short.", "Energies are from the Fermi level, and states are counted down to −12 eV. A shell may have gaps between its marks, so its centre is a mean and needn't be a level. Weight in a distant band can pull a mark far out, and the centre too.", "Densities of states are of both spins, and are converged to about 5%, except beside narrow peaks and in dips. Those at the Fermi level are averaged over about 0.1 eV, so beside a steep edge they take in its tail.", "The rest of the states lies in shells that aren't named, such as most elements' outer s, or in no orbital, as between the atoms. Most metals' empty p shells aren't projected on, so their neighbours' counts and shares take in part of that weight.", "The remaining notes are on the crystal's structure and ground state.", "r²SCAN can give a metal moments that are too large, or that the real one lacks, and can choose the wrong order.", "r²SCAN's large moments on Mn made several metals' volumes over 5% too large in our tests."], "caution": "The crystal's structure or ground state is in some doubt; see the notes after the results.", "structure": {"cell": {"a": 2.772, "b": 3.886, "c": 5.501}, "sites": [["Mn", "1a", 0, 0, 0], ["Mn", "2t", 0.5, 0.5, 0.2682], ["Ru", "1c", 0, 0, 0.5], ["N", "1e", 0, 0.5, 0]], "relaxed_in": "r²SCAN", "starting_structure": "a calculated one from the Alexandria database"}, "values": {"filled_shells": {"Mn 3d": {"electrons_per_atom": 5.5, "centre_eV": -3.07, "lower_mark_eV": -5.5, "upper_mark_eV": -1.0}, "Ru 4d": {"electrons_per_atom": 7.5, "centre_eV": -2.4, "lower_mark_eV": -4.4, "upper_mark_eV": -0.7}, "N 2p": {"electrons_per_atom": 4.4, "centre_eV": -5.84, "lower_mark_eV": -7.6, "upper_mark_eV": -1.8}}, "states_at_the_fermi_level_per_eV_per_atom": 0.54, "mean_states_per_eV_per_atom_in_ranges_from_the_fermi_level": {"−1.5 to 0 eV": 0.78, "−0.3 to 0 eV": 0.55, "0 to 0.3 eV": 0.42, "0 to 1.5 eV": 0.65}, "shares_at_the_fermi_level_percent": {"Mn 3d": 47, "Ru 4d": 35, "N 2p": 5, "the rest": 13}, "states_at_the_fermi_level_per_eV_per_atom_of_its_element": {"Mn 3d": 0.43, "Ru 4d": 0.95, "N 2p": 0.13}}, "ground_state": {"method": "r²SCAN", "program": "our DFT code", "energy_above_hull_meV_per_atom": 61, "magnetic_order": "antiferromagnetic"}, "notes_on_the_results": {"notes": ["Within 1.5 eV of the Fermi level the density of states, per eV and atom and averaged over about 0.1 eV, is highest (1.07) at the lower end of that range. Within 1.5 eV of the Fermi level it is lowest (0.27) at +0.35 eV.", "The remaining notes are on the crystal's structure and ground state.", "In its magnetic order, a distortion shifts atoms by up to 0.09 Å, which is averaged out in the structure that is given."]}, "run_times": {"this_property": ["Our DFT code, r²SCAN single point with density of states (10 atoms, 441 k-points, 2,873-point k-mesh for the density of states, spin-polarised): 1.9 min on 16 vCPUs (AMD EPYC)."]}}